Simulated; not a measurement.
{"formula": "MnCoIrSn", "space_group": "F-43m", "property": "Mössbauer parameters", "of": {"nucleus": "193Ir"}, "method": {"name": "r²SCAN", "program": "dft", "known_error": "In our tests its isomer shifts missed 7 measured ones by 0.12 mm/s on average, of a range of 2.5, but none was in an alloy."}, "notes": ["The parameters are for atoms at rest. They are calculated with harder PAW data than usual. Velocities are for the γ ray of 73 keV.", "The hyperfine field rests on the calculated magnetic order, leaves out its orbital and dipolar parts, which can be as large, and isn't given as a value. It has hardly been tested at this nucleus, and may be several times off.", "The isomer shift is against Ir metal, from the density at the nucleus by a straight line that is fitted to the measured shifts of 7 sites. So few sites make the known error itself unsure, and five of them are complex ions, which we calculated in salts of our own choice.", "The values leave out spin–orbit coupling.", "The remaining notes are on the crystal's structure and ground state.", "r²SCAN puts the magnetic metals Cr, Fe and Co too low in energy beside many of their compounds, so one that has been made can seem unstable, most of all where that element is among its competing phases.", "r²SCAN can give a metal moments that are too large, or that the real one lacks, and can choose the wrong order."], "values": {"sites": {"Ir": {"isomer_shift_mm_per_s": -0.29, "quadrupole_splitting_mm_per_s": 0, "contact_hyperfine_field_T": null}}}, "structure": {"cell": {"a": 6.164}, "sites": [["Mn", "4a", 0, 0, 0], ["Co", "4c", 0.25, 0.25, 0.25], ["Ir", "4d", 0.75, 0.75, 0.75], ["Sn", "4b", 0.5, 0.5, 0.5]], "relaxed_in": "r²SCAN", "starting_structure": "a calculated one from the Open Quantum Materials Database"}, "ground_state": {"method": "r²SCAN", "program": "dft", "energy_above_hull_meV_per_atom": 6, "magnetic_order": "ferromagnetic"}, "notes_on_the_results": {"notes": ["At Ir the calculation gives a contact hyperfine field of −94.1 T, counted as positive along the crystal's net spin moment.", "By Löwdin's projections, Ir's d orbitals hold 8.29 electrons. These counts move charge from anions to cations, so they compare only between sites with like neighbours, and to about 0.03 electron."]}, "run_times": {"this_property": ["r²SCAN single point with electric field gradients (4 atoms, 26×26×26 k-mesh, spin-polarised, 800 eV cutoff): 2.1 min on 16 vCPUs (Intel Xeon).", "r²SCAN single point with electric field gradients (4 atoms, 19×19×19 k-mesh, spin-polarised, 800 eV cutoff): 4.6 min on 4 vCPUs (Intel Xeon).", "r²SCAN single point (4 atoms, 15×15×15 k-mesh, spin-polarised): 32 s on 4 vCPUs (AMD EPYC).", "Together these used 54 vCPU-minutes."]}}